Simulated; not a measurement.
{"formula": "Ca3AuSn2", "space_group": "P4/mmm", "property": "optical response and colour of a metal", "method": {"name": "r²SCAN", "program": "dft", "known_error": "In our tests on 21 metals, its reflectance near 633 nm missed the measured one by 4 percentage points in the median, but by 19 to 28 in copper, TiN and AuAl₂, and in an earlier test by 38 in VN."}, "notes": ["The spectrum is that of independent particles, without local fields or spin–orbit coupling. The free electrons' damping isn't calculated, but taken as 0.1 eV. The transitions between bands are smeared by 0.1 eV, and their lifetimes, which would smooth peaks and dips, are left out.", "A reflectance is a flat surface's at normal incidence, and the colour is that of its mirror reflection in daylight. They and ε are means over polarisations. The film is free-standing and has that mean ε, and the sunlight is AM1.5G. The sphere is far smaller than the wavelength, and a value for a range is a mean over photon energy.", "The lowest plasmon is taken as the first energy at which ε₁ rises through zero with an ε₂ under 2, or under 5 if that zero is sharp. The strongest peak of energy loss can lie far higher. Over 8 eV ε₁ often grazes zero, so the plasmon can be many eV wide, and another zero could have counted. Its energy hasn't been tested against measurement."], "values": {"unscreened_plasma_energy_of_free_electrons_eV": 5.49, "least_unscreened_plasma_energy_over_polarisations_eV": 3.07, "polarisation_of_plasmon_and_onset": "across c", "lowest_plasmon_eV": 11.94, "interband_onset_eV": null, "reflectance_percent": {"450 nm": 43, "550 nm": 63, "633 nm": 71, "650 nm": 72}, "permittivity_at_633_nm": {"ε1": -7.8, "ε2": 11}, "interband_ε2": {"0.5 eV": 44, "0.75 eV": 29, "1 eV": 27, "1.25 eV": 18, "1.5 eV": 13, "2 eV": 10, "3 eV": 7.7, "5 eV": 5.5}, "plasmonic_quality_−ε1/ε2_at_633_nm": 0.72, "colour_CIELAB": {"L*": 83, "a*": 1, "b*": 17, "C*": 17}, "sunlight_absorbed_by_an_opaque_piece_percent": 32, "daylight_through_a_10_nm_film_percent": 40, "width_of_hyperbolic_range_eV": 0.0, "absorption_of_a_small_sphere_in_water_um2_per_um3": {"400 to 700 nm": 31, "700 to 1350 nm": 3.3}, "mean_interband_ε2_from_800_to_2500_nm": 24}, "structure": {"cell": {"a": 3.567, "c": 12.473}, "sites": [["Ca", "1a", 0, 0, 0], ["Ca", "2g", 0, 0, 0.3535], ["Au", "1d", 0.5, 0.5, 0.5], ["Sn", "2h", 0.5, 0.5, 0.1781]], "relaxed_in": "r²SCAN", "starting_structure": "a calculated one from the Alexandria database"}, "ground_state": {"method": "r²SCAN", "program": "dft", "energy_above_hull_meV_per_atom": 47, "magnetic_order": "none"}, "notes_on_the_results": {"notes": ["The free electrons' plasma energy is 5.49 eV (6.4 across c and 3.1 along c). The plasmon is given for light polarised across c, where the crystal conducts best. With the transitions between bands, the lowest plasmon lies at 11.94 eV, where that polarisation's ε₁ rises through zero and ε₂, with the free electrons' part, is 0.40.", "Up to 8 eV, the mean ε₂ of the transitions between bands has a local peak of 3.7 at 6.8 eV. For light polarised across c, the ε₂ of the transitions between bands is already over 1 at 0.3 eV, the lowest energy that is looked at, so no onset is given. A clear window, in which it stays under 1 just above the plasmon, is looked for only where the plasmon lies under 5 eV.", "At 633 nm, by axis, ε is −11 + 5.5i across c and −1.7 + 22i along c. Depending on the polarisation, it reflects 78% across c and 56% along c, a contrast of 22 points.", "Between 0.5 and 5 eV, a small sphere of it in water absorbs with its most prominent peak at 2.64 eV, where its cross-section for each volume is 42 μm² per μm³ and ε is −2.2 + 5.2i for the polarisation that absorbs most. By 5 eV that cross-section has risen further, to 93. The sphere's plasmon needs ε₁ near −3.5 and a small ε₂.", "From 0.65 eV to 1.82 eV, ε₁ is negative for one polarisation and positive for another, and that is the widest of several such stretches. But to count as hyperbolic it has to be larger in size than ε₂ in both, and no such range is 0.05 eV wide. Within that stretch it comes nearest at 0.92 eV, where ε is −57 + 43i across c and 17 + 18i along c."]}, "run_times": {"this_property": ["r²SCAN single point with independent-particle optics (6 atoms, 392 k-points, 102 bands, k·p interpolation between the k-points): 63 s on 4 vCPUs (AMD EPYC)."]}}